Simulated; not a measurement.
{"material": "amorphous TiO₂", "defect": "Sb in place of Ti", "method": "These results are calculated by density functional theory, in the hybrid HSE06 unless a key names another functional. The film is modelled by 6 periodic cells, with no surface, which were chosen from 8 for a low energy and a wide gap. First the learned potential PET-MAD-S 1.6 quenched them from the melt at about 50 K/ps, with springs to keep hot anions from pairing. r²SCAN then aged each by keeping whichever of over 100 local disturbances lowered it, and r²SCAN+rVV10 relaxed it to zero stress. Plain r²SCAN then relaxed its atoms once more. Each site is a random Ti atom of a cell. The film only relaxes about the defect, and isn't melted or annealed with it, so an impurity that was there during growth may be bonded otherwise. Our plane-wave PAW DFT code relaxed each charge at fixed volume and spin, first in r²SCAN (500 eV) from distorted starts and from the neighbouring charges' structures, and then in HSE06 (450 eV) from the best of those, at Γ. Spin–orbit coupling and zero-point motion are left out. Charged cells have Kumagai and Oba's correction, and vertical levels that of Gake et al., both in our own code, with the film's dielectric constants from perturbation theory in r²SCAN, at Γ in one to three of its cells.", "known_error": "In our tests, mostly on vacancies, H and main-group guests in oxides and nitrides, a site's thermodynamic level in HSE06 moved by 0.05 eV in VASP at the same structures (root mean square), by 0.2 in a cell four times as large, and by 0.2 with 60% more starts, which moved a mean of six sites by 0.1. Most hardly moved, and a few by 1 eV or more. Those starts moved HSE06's vertical levels by 0.4 eV, and formation energies in both HSE06 and r²SCAN by 0.2, apart from two sites in Si₃N₄. Where we compared them, HSE06's gaps of such cells lay from about 1.5 eV under measured ones (SiO₂ and AlN) to about 1 over (Nb₂O₅), so whether a level near an edge is in a real film's gap isn't settled.", "check_against_measurements": "In HSE06, eleven vertical levels in amorphous oxides were 0.9 eV from measured absorption, photoemission and detrapping energies (root mean square), which misses our bar of 0.6, though an absorption also has the attraction that these leave out. The error in a change was 1.2 eV, against 2.1 for predicting none. HSE06's thermodynamic levels in two silicate glasses failed against redox potentials in melts: under 80% of pairs were in order, and changes were worse than predicting none. A melt compensates each charge and these cells don't, and the errors follow the defect's charge, by about 1 eV for each unit.", "definitions": "A level is the Fermi level at which two relaxed charges are equal in energy, whatever barrier lies between them. A vertical level keeps the atoms of its first charge, and has no attraction between electron and hole. Each method's edges are its own highest filled and lowest empty levels of the same cell with nothing added. They can be tail states, and they and the film's own traps can lie on the miscoordinated atoms that a fast quench leaves. U is the level at which a charge gains an electron less that at which it loses one. It is given only at sites where every carrier is on or beside the defect, and the spin on the Sb changes in both steps with no bond between anions made or broken, so its mean needn't be the difference of the mean levels. A carrier counts as spread if under about half of it lies in a sphere of 15 atoms' volume. So small a cell can't hold a shallow, hydrogen-like state. A state with no unpaired electron is spin-restricted. Each method has its own state of each charge, which is the lowest that it found, except that one with a spread carrier has to be 0.7 eV lower to count, and one with a carrier trapped elsewhere 0.5 eV. Charges that weren't tried can be lower, as the film itself can trap further carriers. A bond is any contact within 0.45 Å of the covalent radii's sum that no third atom bridges at over 80°. Formation energies have the Fermi level at the method's own valence edge, and exchange atoms with rhombohedral Sb and ω-Ti. They leave out what the glass itself gained, where undoing the defect shows a gain. If the Sb held all the change, its formal valence would be the charge plus 4. An atom's spin or share is that in its Voronoi cell.", "charges_tried": ["+1", "0", "−1"], "site": "3 of 6", "place_angstrom": [3.8, 7.49, 6.71], "bonds_of_the_Ti_that_was_there_in_r2scan": "O at 1.88, O at 1.90, O at 1.91, O at 1.97, O at 2.00, O at 2.00 Å", "the_host_cells_atoms_by_number_of_bonds_in_r2scan": {"O": {"2": 15, "3": 51, "4": 6}, "Ti": {"5": 11, "6": 23, "7": 2}}, "structure_before_relaxing_made_from_the_r2scan_host": {"lattice_angstrom": [[10.487, 0.106, 0.014], [0.114, 10.981, 0.241], [0.017, 0.239, 10.713]], "positions_angstrom": {"O1": [6.76, 10.45, 10.22], "O2": [5.53, 4.83, 2.28], "O3": [4.77, 5.55, 10.15], "O4": [4.25, 8.07, 8.54], "O5": [6.57, 1.28, 1.33], "O6": [2.35, 3.66, 6.35], "O7": [2.44, 10.53, 4.53], "O8": [7.01, 5.62, 9.1], "O9": [0.89, 9.74, 0.11], "O10": [2.96, 9.18, 2.09], "O11": [5.14, 6.14, 7.32], "O12": [2.54, 11.28, 7.85], "O13": [1.26, 11.02, 2.43], "O14": [10.51, 5.24, 1.99], "O15": [5.25, 8.4, 5.93], "O16": [8.03, 5.24, 6.68], "O17": [10.33, 3.77, 10.89], "O18": [1.51, 1.32, -0.18], "O19": [10.34, 4.93, 7.31], "O20": [3.52, 6.74, 1.22], "O21": [10.3, 7.32, 6.8], "O22": [0.78, 2.41, 7.95], "O23": [7.03, 9.34, 4.1], "O24": [3.74, 6.77, 4.85], "O25": [6.07, 3.58, 7.82], "O26": [4.7, 3.18, 0.64], "O27": [0.74, 2.7, 3.22], "O28": [9.84, 6.08, 9.46], "O29": [2.83, 9.12, 6.83], "O30": [0.33, 7.08, 0.6], "O31": [8.21, 10.33, 1.95], "O32": [8.21, 3.77, 2.57], "O33": [4.35, 1.87, 6.59], "O34": [9.52, 1.55, 1.7], "O35": [2.28, 6.34, 6.64], "O36": [9.49, 0.78, 10.05], "O37": [1.32, 7.17, 3.48], "O38": [3.7, 0.89, 0.93], "O39": [1.83, 5.41, 9.43], "O40": [3.73, 10.24, 10.18], "O41": [3.15, 4.97, 3.31], "O42": [10.23, 10.97, 6.58], "O43": [1.46, 1.49, 5.5], "O44": [0.58, 9.13, 5.17], "O45": [6.75, 1.93, 5.93], "O46": [3.51, 2.12, 3.72], "O47": [2.32, 4.02, 0.86], "O48": [6.95, 8.31, 8.52], "O49": [8.75, 9.08, 10.48], "O50": [0.47, 4.95, 4.96], "O51": [6.54, 6.06, 4.81], "O52": [5.69, 9.83, 1.75], "O53": [7.14, 3.56, 0.11], "O54": [5.52, 7.39, 3.0], "O55": [8.14, 7.61, 2.1], "O56": [1.34, 7.93, 8.83], "O57": [5.59, 1.83, 9.49], "O58": [9.43, 2.62, 5.8], "O59": [5.1, 4.12, 5.14], "O60": [5.49, 11.17, 4.68], "O61": [5.88, 7.73, 0.26], "O62": [5.42, 10.62, 7.65], "O63": [3.34, 3.02, 9.01], "O64": [6.24, 2.22, 3.41], "O65": [7.73, 0.83, 7.91], "O66": [9.6, 9.26, 8.29], "O67": [8.37, 7.79, 5.57], "O68": [8.86, 3.25, 8.81], "O69": [8.22, 0.63, 4.18], "O70": [10.38, 9.05, 2.5], "O71": [9.11, 6.4, 3.88], "O72": [7.87, 10.01, 6.6], "Ti73": [10.1, 7.09, 2.41], "Ti74": [6.88, 0.27, 3.06], "Ti75": [0.61, 5.41, 10.81], "Ti76": [2.98, 2.71, 10.76], "Ti77": [8.49, 1.1, 5.98], "Ti78": [5.48, 0.38, 0.22], "Ti79": [4.95, 5.67, 3.89], "Ti80": [7.42, 7.51, 3.91], "Ti81": [9.43, 6.11, 5.74], "Ti82": [4.58, 8.16, 1.65], "Ti83": [1.9, 1.37, 3.67], "Ti84": [1.07, 6.27, 8.04], "Ti85": [3.83, 9.94, 8.34], "Ti86": [7.85, 9.9, 8.75], "Ti87": [0.51, 3.39, 6.18], "Ti88": [2.47, 10.56, 0.81], "Ti89": [1.44, 9.22, 3.44], "Ti90": [6.04, 1.59, 7.64], "Ti91": [1.59, 10.61, 6.23], "Ti92": [5.01, 2.14, 4.78], "Ti93": [0.11, 8.61, 9.93], "Ti94": [6.15, 4.94, 6.49], "Ti95": [5.8, 7.1, 9.22], "Ti96": [2.7, 2.28, 7.46], "Ti97": [3.92, 4.97, 1.14], "Ti98": [9.79, -0.08, 1.13], "Ti99": [6.17, 9.84, 5.77], "Ti100": [9.58, 9.05, 6.4], "Ti101": [9.91, 3.35, 2.09], "Ti102": [5.78, 3.96, 9.72], "Ti103": [6.61, 3.27, 1.87], "Ti104": [2.11, 5.84, 4.5], "Ti105": [8.69, 4.97, 8.52], "Ti106": [7.34, 8.94, 0.95], "Ti107": [10.29, 2.3, 9.58], "Sb108": [3.8, 7.49, 6.71]}}, "gap_in_hse06_ev": 4.27, "gap_in_r2scan_ev": 3.01, "levels": [{"charges": "+1/0", "above_valence_edge_in_hse06_ev": 3.62, "below_conduction_edge_in_hse06_ev": 0.65, "above_valence_edge_in_r2scan_ev": 2.84, "notes_on_hse06": ["Here a carrier lies mainly on the film's atoms beyond the defect's first neighbours at charge 0, in a trap that the film has anyway or that the defect made."]}, {"charges": "0/−1", "above_valence_edge_in_hse06_ev": 2.97, "below_conduction_edge_in_hse06_ev": 1.3, "above_valence_edge_in_r2scan_ev": 2.08, "notes_on_hse06": ["Here a carrier lies mainly on the film's atoms beyond the defect's first neighbours at charge 0, in a trap that the film has anyway or that the defect made."]}, {"charges": "+1/−1", "above_valence_edge_in_hse06_ev": 3.29, "below_conduction_edge_in_hse06_ev": 0.97, "above_valence_edge_in_r2scan_ev": 2.46}], "vertical_levels": [{"from_charge": "−1", "to_charge": "0", "above_valence_edge_in_hse06_ev": 0.97, "below_conduction_edge_in_hse06_ev": 3.3}], "states_in_hse06": [{"charge": "+1", "unpaired_electrons": 0, "lowest_of_the_charges_tried_at_fermi_levels": "below 3.29 eV", "formation_energy_in_r2scan_ev": 3.71, "correction_included_in_hse06_ev": 0.14, "bonds_of_the_added_Sb": "O at 1.93, O at 1.93, O at 1.96, O at 1.97, O at 1.97, O at 1.98 Å", "unpaired_electrons_tried_in_either_method": [0], "starts": {"HSE06": 1, "r²SCAN": 7}, "largest_force_ev_per_angstrom": 0.039}, {"charge": "0", "unpaired_electrons": 1, "carriers": "some trapped elsewhere in the film", "formation_energy_in_r2scan_ev": 6.55, "bonds_of_the_added_Sb": "O at 1.93, O at 1.93, O at 1.95, O at 1.96, O at 1.99, O at 1.99 Å", "atoms_with_most_spin": [{"atom": "Ti94", "spin": 0.7, "from_the_added_atom_angstrom": 3.4, "bonds": "O at 1.87, O at 1.95, O at 1.95, O at 2.01, O at 2.04 Å"}, {"atom": "Ti79", "spin": 0.1, "from_the_added_atom_angstrom": 3.6, "bonds": "O at 1.86, O at 1.90, O at 1.92, O at 1.95, O at 2.05, O at 2.07 Å"}], "unpaired_electrons_tried_in_either_method": [1], "starts": {"HSE06": 2, "r²SCAN": 8}, "largest_force_ev_per_angstrom": 0.031}, {"charge": "−1", "unpaired_electrons": 0, "carriers": "on or beside the defect", "lowest_of_the_charges_tried_at_fermi_levels": "above 3.29 eV", "formation_energy_in_r2scan_ev": 8.63, "correction_included_in_hse06_ev": -0.07, "bonds_of_the_added_Sb": "O at 2.01, O at 2.07, O at 2.08, O at 2.12, O at 2.15, Ti at 2.95 Å", "other_minima": [{"uncorrected_energy_over_this_in_hse06_ev": 0.64, "unpaired_electrons": 2, "carriers": "some trapped elsewhere in the film"}], "unpaired_electrons_tried_in_either_method": [0, 2], "starts": {"HSE06": 2, "r²SCAN": 17}, "largest_force_ev_per_angstrom": 0.04, "relaxed_positions_of_atoms_that_moved_over_0.15_angstrom": {"O4": [4.39, 8.18, 8.67], "O11": [5.31, 6.15, 7.37], "O12": [2.6, 11.41, 7.72], "O15": [4.96, 8.42, 6.01], "O16": [8.1, 5.26, 6.52], "O20": [3.49, 6.75, 0.97], "O21": [9.79, 7.3, 7.22], "O23": [6.88, 9.2, 4.15], "O24": [3.54, 6.35, 5.06], "O27": [0.98, 2.66, 2.87], "O29": [2.71, 9.22, 6.97], "O35": [1.15, 6.48, 5.92], "O37": [1.3, 7.14, 3.33], "O39": [1.79, 5.44, 9.22], "O41": [3.21, 5.05, 3.07], "O43": [1.35, 1.51, 5.33], "O47": [2.36, 4.13, 0.69], "O50": [0.41, 4.56, 4.7], "O51": [6.49, 6.2, 4.8], "O54": [5.16, 7.34, 3.01], "O66": [9.62, 9.48, 8.37], "O67": [8.67, 7.86, 5.32], "O71": [9.18, 6.28, 3.81], "Ti81": [9.69, 6.13, 5.67], "Ti84": [0.96, 6.36, 7.89], "Ti99": [6.07, 9.73, 5.82], "Ti104": [1.91, 5.72, 4.32], "Sb108": [3.61, 7.27, 6.97]}}]}